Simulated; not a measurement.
{"reaction": "[InCl2(SH)]2 → 2 InCl2(SH)", "what": "Splitting the dimer of dichloro(sulfanyl)indium, in the gas", "ligands": {"SH": "sulfanyl"}, "about": "Each species is calculated as one uncharged molecule in vacuum, in its lowest form found, whatever its form in a real solid, liquid or vapour. Molecules are chosen to fill series, and some have never been made.", "series": ["Splitting the dimer of MCl2(SH), in the gas", "Splitting the dimer of In(SH)Z2, in the gas", "Splitting the dimer of InCl2Z, in the gas"], "method": {"program": "The DFT code, in Gaussian basis sets, with all electrons and scalar relativity (X2C).", "structures": "Shapes, conformers and spins were searched with the learned potential OrbMol-v2. The lowest few of each spin were then relaxed in PBE0-D3(BJ), which also gave the harmonic vibrations. That used x2c-TZVPPall on C and H, and the energies' basis on other atoms.", "energies": "Single points on those structures, each with a search for lower electronic states, in x2c-TZVPPall (quadruple zeta from K on) with added diffuse functions, and with no counterpoise correction. Open shells are unrestricted, and so is a singlet where that lowers it. Each species has the spin that is lowest in ωB97M-V, which is the main method. ωB97M(2) is a double hybrid.", "CCSD(T)": "On restricted Hartree–Fock orbitals, in x2c-TZVPPall, plus MP2's change on going to x2c-QZVPPall with added diffuse functions. Hf to Hg instead have cc-pwCVTZ-PP and cc-pwCVQZ-PP, with core potentials. The valence is correlated, with any shells just under it, and the rest is frozen. It isn't extrapolated to a complete basis.", "thermal_terms": "An ideal gas at 1 bar, of rigid rotors with PBE0-D3(BJ)'s unscaled harmonic vibrations. The entropy of modes under about 100 cm⁻¹ is damped by Grimme's formula. Only one conformer counts, so entropies and free energies of floppy molecules are rough. All the methods share these terms, and the spin–orbit shift.", "charges_and_bond_orders": "Intrinsic charges and spin populations come from the DFT code's own form of intrinsic atomic orbitals, and bond orders are Wiberg–Mayer indices in similar orbitals.", "spin_orbit_coupling": "Its shift is that of self-consistent two-component PBE0, in a triple-zeta basis with spin–orbit core potentials on heavy atoms. A light degenerate radical has its first-order lowering instead, and a free F, Cl or Br atom has its hydride's shift plus that lowering (an atom's from the DFT code's built-in PBE atom)."}, "check_against_measurements": "This reaction counts as unchecked, as the check had too few cases like it. On 20 measured enthalpies of splitting dimers (halides of Li, Na, K, Al, Ga, In, Sn and Fe, and Al2Me6), ωB97M-V is off by a mean of 5 kJ/mol (3.1%), and passes the marks that were set beforehand.", "check_of_the_search": "Of 139 random reactions that were searched again, with 2.5 times the effort and other random starts, 0 of 263 species and 2 of 32 saddles came out over 4 kJ/mol lower. The largest fall in a barrier was 41 kJ/mol (13%). The reaction enthalpies moved by a mean of 0.1 kJ/mol (0.04%). That leaves out 1 whose repeat hadn't ended.", "products_less_reactants": {"enthalpy_at_298_K_kJ_per_mol": {"ωB97M-V": 140.0, "PBE0-D3(BJ)": 144.1, "r²SCAN-D4": 142.8, "ωB97M(2)": 143.9, "CCSD(T)": 139.9}, "agreement": "The 5 values agree on its sign. They span 4 kJ/mol, or 3% of ωB97M-V's.", "its_parts_kJ_per_mol": {"ωB97M-V electronic energy": 146.2, "spin–orbit shift": -0.2, "PBE0-D3(BJ) zero-point energy": -5.2, "heating to 298 K": -0.7}, "PBE0-D3(BJ)_entropy_at_298_K_J_per_mol_K": 203, "ωB97M-V_Gibbs_energy_at_1_bar_kJ_per_mol": {"298 K": 80, "500 K": 36, "700 K": -8}, "D3(BJ)_dispersion's_part_of_PBE0's_value_kJ_per_mol": 22.8}, "ceilings_on_the_rate": {"method": "A rough ceiling, as no path was searched: the equilibrium constant, times the rate at which the two products would rejoin if every collision of hard spheres 5 Å across did so, and at most kT/h. A barrier to rejoining, a change of spin or the need to line up makes the real rate lower, perhaps by powers of ten. It's the forward rate alone, in the high-pressure limit, so a small molecule at a reactor's pressure can be far slower, and a surface far faster. The rates aren't checked against measurements, and an error of 10 kJ/mol changes one 8-fold at 300 °C. The methods share their entropies, whose error can be tenfold too, and isn't in the spread.", "200 °C": {"log10_of_the_rate_per_s": {"ωB97M-V": 4.7, "PBE0-D3(BJ)": 4.2, "r²SCAN-D4": 4.4, "ωB97M(2)": 4.3, "CCSD(T)": 4.7}, "spread_across_methods_in_powers_of_ten": 0.5, "in_ωB97M-V": {"set_by": "the products' parting", "ΔH_kJ_per_mol": 138, "log10_of_the_prefactor_of_exp(−ΔH/RT)_per_s": 19.9}}, "300 °C": {"log10_of_the_rate_per_s": {"ωB97M-V": 7.4, "PBE0-D3(BJ)": 7.1, "r²SCAN-D4": 7.2, "ωB97M(2)": 7.1, "CCSD(T)": 7.4}, "spread_across_methods_in_powers_of_ten": 0.4, "in_ωB97M-V": {"set_by": "the products' parting", "ΔH_kJ_per_mol": 136, "log10_of_the_prefactor_of_exp(−ΔH/RT)_per_s": 19.8}}, "400 °C": {"log10_of_the_rate_per_s": {"ωB97M-V": 9.4, "PBE0-D3(BJ)": 9.0, "r²SCAN-D4": 9.1, "ωB97M(2)": 9.0, "CCSD(T)": 9.4}, "spread_across_methods_in_powers_of_ten": 0.3, "in_ωB97M-V": {"set_by": "the products' parting", "ΔH_kJ_per_mol": 134, "log10_of_the_prefactor_of_exp(−ΔH/RT)_per_s": 19.8}}}, "species": [{"species": "[InCl2(SH)]2", "name": "dichloro(sulfanyl)indium dimer", "formula": "H2Cl4In2S2", "spin": "singlet", "starts_relaxed": {"by the learned potential": 64, "by DFT, until clearly higher": 6}, "in_PBE0-D3(BJ)": {"bonds_to_the_centre": [{"ligand": "Cl", "count": 4, "distances_Å": {"In–Cl": 2.314}, "bond_order": 0.88, "relaxed_force_constant_N_per_m": 214, "ligand's_intrinsic_charge_e": -0.37}, {"ligand": "SH", "count": 2, "binds": "bridging", "distances_Å": {"In–S": [2.557, 2.558]}, "sum_of_those_bonds'_orders": 1.18, "ligand's_intrinsic_charge_e": -0.11}], "angles_degrees": {"Cl–In–Cl": [125], "Cl–In–S": [107, 110], "S–In–S": [94]}, "distance_between_the_centres_Å": 3.498, "bond_order_between_the_centres": 0.05, "centre's_charge_e": {"intrinsic": 0.84, "Bader": 1.54}, "dipole_moment_D": 0.06, "highest_filled_level_eV": -9.04, "orbital_gap_eV": 6.47, "zero_point_energy_kJ_per_mol": 65.3, "entropy_at_298_K_J_per_mol_K": 519, "strongest_harmonic_infrared_bands_[cm⁻¹,km/mol]": [[247, 64], [279, 36], [346, 76], [389, 120], [580, 33]], "atoms_Å": "In 0.000 0.000 0.000; Cl -1.480 0.685 1.642; Cl 1.251 -1.945 0.084; S 1.598 1.914 -0.571; H 2.524 1.078 -1.079; In 0.342 2.078 -2.792; Cl 1.809 1.441 -4.464; Cl -0.931 4.011 -2.826; S -1.235 0.143 -2.236; H -2.176 0.968 -1.739"}}, {"species": "InCl2(SH)", "name": "dichloro(sulfanyl)indium", "formula": "HCl2InS", "spin": "singlet", "starts_relaxed": {"by the learned potential": 24, "by DFT, until clearly higher": 3}, "in_PBE0-D3(BJ)": {"bonds_to_the_centre": [{"ligand": "Cl", "count": 2, "distances_Å": {"In–Cl": 2.305}, "bond_order": 0.91, "relaxed_force_constant_N_per_m": 223, "ligand's_intrinsic_charge_e": -0.36}, {"ligand": "SH", "count": 1, "distances_Å": {"In–S": 2.355}, "bond_order": 1.05, "relaxed_force_constant_N_per_m": 203, "ligand's_intrinsic_charge_e": -0.2}], "angles_degrees": {"Cl–In–Cl": [117], "Cl–In–S": [121, 122]}, "centre's_charge_e": {"intrinsic": 0.93, "Bader": 1.5}, "dipole_moment_D": 1.69, "highest_filled_level_eV": -8.3, "orbital_gap_eV": 5.78, "zero_point_energy_kJ_per_mol": 30.0, "entropy_at_298_K_J_per_mol_K": 361, "strongest_harmonic_infrared_bands_[cm⁻¹,km/mol]": [[240, 10], [338, 1], [386, 126], [702, 4], [2701, 5]], "atoms_Å": "In 0.000 0.000 0.000; Cl 0.766 -1.979 -0.900; Cl 1.453 1.796 -0.024; S -2.168 0.191 0.902; H -1.971 1.483 1.217"}}], "notes_on_the_results": {"remarks": ["The dimer is bridged by 2 SH."]}, "run_times": ["search over shapes, conformers and spins, with the learned potential OrbMol-v2, 2 runs (5 to 10 atoms): 41 to 128 s each on 4 vCPUs (AMD EPYC).", "PBE0-D3(BJ) relaxations and vibrations, in the DFT code (10 atoms): 984 s on 8 vCPUs (AMD EPYC).", "single points in four functionals, with PBE0's charges and bond orders, in the DFT code (10 atoms): 144 s on 8 vCPUs (AMD EPYC).", "PBE0-D3(BJ) relaxations and vibrations, in the DFT code (5 atoms): 314 s on 4 vCPUs (AMD EPYC).", "single points in four functionals, with PBE0's charges and bond orders, in the DFT code (5 atoms): 55 s on 4 vCPUs (AMD EPYC).", "PBE0 single points without and with spin–orbit coupling, in the DFT code (10 atoms): 21 s on 8 vCPUs (AMD EPYC).", "CCSD(T) in a triple-zeta basis, and MP2 in a quadruple-zeta one, in the DFT code (10 atoms): 274 s on 16 vCPUs (AMD EPYC).", "PBE0 single points without and with spin–orbit coupling, in the DFT code (5 atoms): 9 s on 4 vCPUs (AMD EPYC).", "CCSD(T) in a triple-zeta basis, and MP2 in a quadruple-zeta one, in the DFT code (5 atoms): 25 s on 8 vCPUs (AMD EPYC)."]}